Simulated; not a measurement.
{"molecule": "SiHMe(OEt)2", "what": "The cross section and rate for the ionisation of diethoxy(methyl)silane (DEMS) by electrons, with its polarisability, in the gas", "formula": "C5H14O2Si", "ligands": {"Me": "methyl", "OEt": "ethoxo"}, "about": "Each species is calculated as one molecule in vacuum, in its lowest form found. Molecules are chosen to fill series, and some have never been made.", "series": ["The ions of SiHMe(OEt)ₙ, in the gas"], "method": {"structure": "The lowest form found of the neutral, a singlet, from starts that the learned potential OrbMol-v2 proposed. It was relaxed in ωB97X-D3(BJ), in PySCF.", "cross_section": "The binary-encounter-Bethe (BEB) model of Kim and Rudd (Phys. Rev. A 50, 3954), a formula with no fitted constant, on the binding and kinetic energies of Hartree–Fock orbitals from PySCF 2.15.1. Those are in def2-TZVP. The level with the largest share (65%) of the orbital that ωB97X-D3(BJ)'s ion lacks is moved to ωB97M-V's vertical ionisation energy, as is any that lies above that, and the others keep Hartree–Fock's energies, which are often too deep. The rates depend strongly on those levels, so they're rougher than the peak. It's the total over all the ions that a collision gives, but leaves out excitation followed by autoionisation. Orbitals of like energies are listed together. Atoms beyond Ne have that basis uncontracted, and SBKJC core potentials, after Huo and Kim (Chem. Phys. Lett. 319, 576). Ionisation from those cores is left out.", "on_G₀W₀'s_levels": "The same sum, on ωB97X-D3(BJ)'s orbitals in that basis, with their binding energies from PySCF's G₀W₀ (density-fitted, by analytic continuation), and with no level moved. Each estimates a band of the photoelectron spectrum, without spin–orbit coupling, though beyond about 20 eV a real band often breaks up into satellites. Levels that DFT puts deeper than 40 eV only keep DFT's energies, and are marked so. A level's make-up is Löwdin's, in the free atoms' orbitals.", "dipole_and_polarisability": "ωB97M-V without its VV10 term, in PySCF, with all electrons in x2c-TZVPPall and diffuse functions. The polarisability is the electronic part alone, from the dipole in small static fields."}, "checks_against_measurements": ["On 13 measured peak cross sections of main-group molecules (etchants, CO2 and halides of Si, Ga, Ge and Sn), BEB on Hartree–Fock's levels is off by a mean of 1.54 Å² (20.6%), and it misses the limits that were set beforehand (20% in values, 50% in their differences, and 85% of those with the right sign). Its mean signed error is -9.8%, and its largest is 3.71 Å². Its differences between related molecules are 38% off, and 10 of the 11 that are clearly not zero have the right sign. On those 13, BEB on G₀W₀'s levels is off by 22.7%, and misses the limits too. On 7 more (alcohols, oxides of nitrogen and C2H2), which are too few to judge, the two are off by 12.5% and 20.6%, or 16.1% and 19.5% with a rough value for SiMe4.", "The rates, and the cross sections away from the peak, aren't checked.", "On 240 measured photoelectron bands up to 20 eV, of 50 small closed-shell molecules with no metal (matched in order), G₀W₀ is off by a mean of 0.24 eV (1.6%) and at most 1.0 eV, which passes the limit of 3% that was set beforehand. On 58 measured first bands of closed shells, many with heavy atoms, G₀W₀ is off by a mean of 0.15 eV (1.3%) and at most 0.5 eV, which passes the limit of 3% that was set beforehand. Radicals' aren't checked.", "On 16 measured polarisabilities (of hydrides, halides, three metallocenes and OsO4), ωB97M-V is off by a mean of 0.31 Å³ (3.6%), which passes the limit of 6% that was set beforehand, as do its trends. It had no case like this one, so this counts as unchecked."], "vertical_ionisation_energy_eV": {"ωB97M-V": 10.16, "PBE0-D3(BJ)": 9.72, "r²SCAN-D4": 9.39, "B2GP-PLYP-D3(BJ)": 10.36, "CCSD(T)": 10.38}, "Hartree–Fock_orbitals_[binding_eV,kinetic_eV,electrons]": [[11.7, 37.7, 2], [11.9, 50.0, 2, "moved to the ionisation energy"], [12.1, 50.6, 2], [12.9, 34.8, 2], [12.9, 41.4, 2], [13.8, 32.8, 2], [14.4, 32.9, 6], [15.0, 28.4, 4], [15.5, 27.0, 2], [15.7, 41.6, 2], [16.3, 41.2, 2], [17.3, 32.1, 2], [17.9, 32.1, 2], [18.2, 38.3, 2], [19.5, 36.3, 2], [22.9, 38.5, 4], [25.6, 32.2, 2], [27.5, 38.8, 4], [36.6, 68.3, 4], [305.9, 436.0, 10], [558.9, 794.4, 4]], "BEB_cross_section_Å²": {"12 eV": 0.2, "15 eV": 1.36, "20 eV": 5.31, "30 eV": 11.8, "50 eV": 17.5, "70 eV": 19.0, "100 eV": 18.9, "200 eV": 15.3, "500 eV": 9.1, "1000 eV": 5.54}, "its_peak": {"eV": 80, "Å²": 19.2}, "BEB_rate_coefficient_for_Maxwellian_electrons_m³_per_s": {"kT = 2 eV": {"value": 2.2e-16, "with_the_methods'_highest_and_lowest_ionisation_energies": [2.1e-16, 2.7e-16]}, "kT = 3 eV": {"value": 2.3e-15, "with_the_methods'_highest_and_lowest_ionisation_energies": [2.2e-15, 2.5e-15]}, "kT = 5 eV": {"value": 1.8e-14, "with_the_methods'_highest_and_lowest_ionisation_energies": [1.8e-14, 1.9e-14]}, "kT = 10 eV": {"value": 1.1e-13, "with_the_methods'_highest_and_lowest_ionisation_energies": [1.1e-13, 1.2e-13]}}, "on_G₀W₀'s_levels": {"G₀W₀_levels_[binding_eV,kinetic_eV,electrons,make-up]": [[10.6, 55.6, 2, "68% O 2p"], [10.8, 49.4, 4, "52% O 2p, 22% C 2p"], [11.9, 44.6, 2, "38% O 2p, 31% C 2p"], [12.1, 33.7, 2, "42% C 2p, 28% H 1s"], [13.0, 34.2, 2, "43% C 2p, 34% H 1s"], [13.6, 33.4, 6, "46% C 2p, 34% H 1s"], [14.2, 28.9, 4, "56% C 2p, 33% H 1s"], [14.5, 38.0, 2, "57% C 2p, 24% O 2p"], [14.6, 28.4, 2, "45% C 2p, 27% H 1s"], [14.9, 38.3, 2, "49% C 2p, 28% O 2p"], [16.0, 30.4, 2, "55% C 2p, 24% H 1s"], [16.4, 29.9, 2, "48% C 2p, 21% O 2p"], [16.7, 38.6, 2, "40% C 2p, 37% O 2p"], [17.8, 35.3, 2, "30% C 2p, 30% O 2p"], [20.6, 39.8, 4, "32% C 2s, 30% H 1s"], [22.6, 33.1, 2, "50% C 2s, 35% H 1s"], [24.2, 40.0, 4, "51% C 2s, 26% H 1s"], [31.0, 68.1, 4, "64% O 2s"], [279.9, 435.5, 10, "99% C 1s", "DFT's"], [522.6, 793.8, 4, "100% O 1s", "DFT's"]], "BEB_cross_section_Å²": {"12 eV": 0.316, "15 eV": 2.07, "20 eV": 6.79, "30 eV": 14.0, "50 eV": 20.0, "70 eV": 21.5, "100 eV": 21.1, "200 eV": 16.9, "500 eV": 9.98, "1000 eV": 6.06}, "its_peak": {"eV": 77, "Å²": 21.5}, "BEB_rate_coefficient_for_Maxwellian_electrons_m³_per_s": {"kT = 2 eV": 3e-16, "kT = 3 eV": 3.1e-15, "kT = 5 eV": 2.3e-14, "kT = 10 eV": 1.4e-13}, "agreement": "Its first level, at 10.57 eV, is 4% above ωB97M-V's vertical ionisation energy. Its peak is 12% above that on Hartree–Fock's levels, and its rate at kT = 3 eV is 34% above theirs."}, "in_ωB97M-V": {"dipole_moment_D": 1.03, "mean_polarisability_Å³": 14.3}, "atoms_in_ωB97X-D3(BJ)_Å": "Si 0.000 0.000 0.000; H 0.745 1.276 0.152; C -1.061 -0.410 1.466; H -1.757 0.419 1.668; H -1.665 -1.313 1.284; H -0.449 -0.574 2.366; C -1.758 0.533 -3.529; C -0.580 0.501 -2.572; O -1.030 0.113 -1.279; H -2.520 1.247 -3.180; H -1.429 0.835 -4.536; H -2.225 -0.462 -3.598; H -0.100 1.496 -2.516; H 0.186 -0.211 -2.930; C 0.452 -3.001 -1.623; C 0.960 -2.521 -0.271; O 1.181 -1.117 -0.251; H 0.345 -4.098 -1.625; H 1.158 -2.721 -2.420; H -0.529 -2.557 -1.855; H 1.923 -3.002 -0.033; H 0.250 -2.808 0.527", "run_times": ["ωB97X-D3(BJ) relaxations of a neutral species, with its vibrations, and its single points in four functionals and with spin–orbit coupling, and its ions at that structure, its Hartree–Fock orbitals and its dipole in small fields, in PySCF (22 atoms): 992 s on 8 vCPUs (AMD EPYC).", "ωB97X-D3(BJ) single points of a neutral and its cation, with the neutral's Hartree–Fock orbitals and G0W0 levels, in PySCF (22 atoms): 103 s on 8 vCPUs (AMD EPYC)."]}